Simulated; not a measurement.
{"material": "V₃Ge on ZnO(0001)", "family": "contacts to zinc oxide and gallium oxide", "design": {"semiconductor": "ZnO", "face": "(0001)", "contact": "V3Ge"}, "name": "V₃Ge on ZnO(0001)", "semiconductor": "ZnO", "semiconductor_face": "(0001)", "contact": "V3Ge", "contact_structure": "relaxed from COD 1538974", "contact_space_group": "Pm-3n", "spin": "none, so any magnetic order is left out", "terminating_element": null, "segregated_element": null, "method": "Periodic cells of alternating semiconductor and contact, each with two interfaces and its own orientation of the contact, which takes the strain. The learned potential PET-MAD chose each cell's endings and arrangement. Our DFT code then relaxed all but the semiconductor's middle in r²SCAN (PAW, 480 eV). A barrier joins r²SCAN's Fermi level to the bulk's HSE06 band edges through the electrostatic potential in that middle, with spin–orbit coupling in the valence edge. It is the named face's, and the interface energy is the mean of that face's and the opposite one's. The interface energy is against the bulk semiconductor and the strained contact, whose strain energy is the learned potential's, at the chemical potentials given, which are in the middle of any range that is left free, and against the pure element for any added atoms. That with no reservoir has each cell at the potentials that favour it least, of those that the two crystals allow. A relaxation has settled once its forces are under 0.12 eV/Å and the next step promises under 0.03 eV, or once they are under 0.35 eV/Å and two steps have gained under 0.03 eV.", "check_against_measurements": {"summary": "This method failed its comparison with measurements on such contacts. Against published electron barriers of 28 contacts on ZnO and β-Ga₂O₃, it was 0.57 eV off (root mean square), and 0.28 eV too low on average. The difference between two contacts was 0.75 eV off, which is worse than the 0.25 eV of predicting none, as it makes barriers vary with the metal far more than measured ones do. Compounds and interface energies are unchecked. That comparison came before the search was made to favour stoichiometric faces, and a rerun of most of its cases was still worse than predicting none. The calculated gaps of ZnO and β-Ga₂O₃ are only 2.50 and 4.19 eV, against a measured 3.35 (as quoted in Allen's thesis, University of Canterbury, 2008) and 4.88 (as quoted by Mock et al., Physical Review B 96, 245205, 2017), so hole barriers are probably too low. So these values are this method's, and aren't known to be a real contact's.", "properties": {}}, "notes": ["on this polar face the barrier is rough, as the potential's slope in the semiconductor's middle is followed in a straight line to the face", "every interface is clean and at 0 K; the search lets the outer 3 to 4 Å of each crystal mix, which for a reactive metal can take up most or all of the contact, as that may be only 11 Å thick", "the search is short and can miss the lowest arrangement, and the barriers have no image lowering or band bending", "the k-mesh is shifted to leave out the zone's centre, so states at a band's very edge aren't sampled; a negative barrier means that the Fermi level lies in the band, and its size is rough", "VASP supplied the band edges' small steps from the k-mesh to the true extrema, and the spin–orbit shift", "in choosing the cells, any more or less O than a stoichiometric face has was priced at whichever end of the semiconductor's range of chemical potentials favours it least", "the search could add or remove outer atoms, so the element that meets the contact needn't be the one that usually ends this face"], "caution": "Some of these results are doubtful; see the notes after them.", "electron_barrier_eV": -0.0, "hole_barrier_eV": 2.5, "hse06_band_gap_eV": 2.5, "interface_energy_J_per_m2": -0.36, "interface_energy_with_no_reservoir_J_per_m2": 0.94, "values_are": "means over the cells", "cells_without_a_result": 0, "barrier_standard_error_eV": 0.27, "barrier_standard_error_is": "from the 0.27 eV by which such a contact's cells usually scatter", "chemical_potentials_against_the_elements_eV": {"Zn": -1.64, "O": -1.64, "V": -0.26, "Ge": -0.77}, "cells": [{"contact_face": "(111)", "contact_strains_percent": [-3.3, -3.3], "area_angstrom2": 36.3, "formula": "Ge8O36V28Zn33", "electron_barrier_eV": -0.0, "hole_barrier_eV": 2.5, "interface_energy_J_per_m2": -0.36, "rough_electron_barrier_at_the_opposite_face_eV": -0.13, "depth_of_the_deepest_atom_whose_bonding_differs_from_the_bulks_angstrom": 5.1, "k_mesh": [6, 6, 1], "largest_force_eV_per_angstrom": 0.124, "relaxation_settled": true, "thickest_mixed_layer_angstrom": 0.2, "contact_atoms": 36, "contact_atoms_over_3.6_angstrom_from_the_semiconductors": 19, "structure_from_the_learned_potential": {"lattice_angstrom": [[6.478, 0.0, 0.0], [-3.239, 5.61, 0.0], [1.366, -0.92, 35.096]], "species": ["V", "V", "V", "Ge", "V", "V", "V", "Ge", "V", "V", "V", "O", "Zn", "O", "O", "O", "O", "Zn", "Zn", "Zn", "Zn", "O", "O", "O", "O", "Zn", "Zn", "Zn", "Zn", "O", "O", "O", "O", "Zn", "Zn", "Zn", "Zn", "O", "O", "O", "O", "Zn", "Zn", "Zn", "Zn", "O", "O", "O", "O", "Zn", "Zn", "Zn", "Zn", "O", "O", "O", "O", "Zn", "Zn", "Zn", "Zn", "O", "O", "O", "O", "Zn", "Zn", "Zn", "Zn", "Zn", "Zn", "Zn", "O", "Zn", "O", "O", "O", "V", "O", "O", "O", "V", "V", "V", "Ge", "V", "V", "V", "Ge", "V", "V", "V", "Ge", "V", "V", "V", "Ge", "V", "V", "V", "Ge", "V", "V", "V", "Ge"], "cartesian_positions_angstrom": [[-0.932, 3.31, -15.807], [2.328, 0.521, -15.801], [3.141, 4.728, -15.79], [4.743, 0.972, -15.065], [0.63, 1.513, -14.445], [0.804, 4.237, -14.432], [3.046, 2.743, -14.373], [-1.697, 4.733, -13.85], [-1.274, 2.428, -12.828], [5.828, 0.03, -12.766], [3.416, 0.402, -12.705], [3.317, 2.278, -12.552], [1.31, 2.958, -12.366], [3.134, 5.551, -10.91], [3.211, 0.065, -10.841], [-1.425, 2.784, -10.829], [1.616, 2.804, -10.465], [-1.65, 4.659, -10.274], [3.35, 1.981, -10.115], [1.538, 4.701, -10.047], [0.037, 1.754, -10.031], [-1.629, 4.678, -8.282], [3.274, 1.879, -8.162], [1.601, 4.699, -8.12], [0.001, 1.833, -8.102], [1.634, 2.8, -7.519], [3.196, 0.013, -7.511], [-1.6, 2.832, -7.504], [3.255, 5.57, -7.475], [0.002, -0.008, -5.53], [4.863, 2.814, -5.55], [-0.011, 5.614, -5.557], [1.623, 2.806, -5.554], [1.608, 4.672, -4.897], [3.241, 1.875, -4.897], [-1.616, 4.674, -4.882], [0.005, 1.871, -4.898], [1.619, 4.675, -2.929], [3.239, 1.87, -2.929], [-1.619, 4.675, -2.929], [0.0, 1.87, -2.929], [0.0, 0.0, -2.296], [4.858, 2.805, -2.296], [0.0, 5.61, -2.296], [1.619, 2.805, -2.296], [0.0, 0.0, -0.316], [4.858, 2.805, -0.316], [0.0, 5.61, -0.316], [1.619, 2.805, -0.316], [1.619, 4.675, 0.316], [3.239, 1.87, 0.316], [-1.619, 4.675, 0.316], [0.0, 1.87, 0.316], [1.619, 4.675, 2.296], [3.239, 1.87, 2.296], [-1.619, 4.675, 2.296], [0.0, 1.87, 2.296], [0.0, 0.0, 2.929], [4.858, 2.805, 2.929], [0.0, 5.61, 2.929], [1.619, 2.805, 2.929], [0.025, -0.039, 4.911], [4.834, 2.826, 4.95], [0.049, 5.618, 4.91], [1.564, 2.808, 4.929], [1.643, 4.694, 5.675], [3.198, 1.873, 5.481], [-1.583, 4.712, 5.636], [-0.044, 1.81, 5.501], [-0.569, 5.548, 7.768], [1.381, 3.126, 7.61], [-1.69, 3.144, 7.676], [2.982, 1.958, 7.553], [2.49, 5.495, 8.017], [-0.191, 1.841, 7.567], [3.684, 4.056, 9.087], [4.081, 0.324, 9.205], [3.132, 2.112, 9.877], [1.535, 3.312, 10.126], [1.737, 0.689, 10.232], [4.959, 2.398, 10.346], [0.281, 2.075, 10.825], [0.612, 4.979, 10.736], [-1.896, 4.26, 10.721], [2.77, 5.601, 11.886], [2.031, 3.24, 12.124], [2.183, 0.592, 12.184], [4.44, 2.027, 12.216], [-0.357, 3.818, 12.932], [0.467, 1.468, 13.662], [3.706, 4.249, 13.698], [4.438, 0.071, 13.74], [2.866, 1.95, 14.35], [1.223, 3.783, 15.052], [-1.164, 2.435, 15.039], [-1.152, 5.194, 15.059], [6.112, 0.065, 15.76], [1.282, 1.937, 16.472], [3.675, 3.309, 16.475], [3.666, 0.56, 16.474], [-0.366, 3.804, 17.189], [1.216, 0.066, 17.895], [2.087, 4.298, 17.888], [5.319, 1.428, 17.891], [2.876, 1.936, 18.575]]}, "structure_relaxed_in_r2scan": {"lattice_angstrom": [[6.478, 0.0, 0.0], [-3.239, 5.61, 0.0], [1.367, -0.896, 35.059]], "species": ["V", "V", "V", "Ge", "V", "V", "V", "Ge", "V", "V", "V", "O", "Zn", "O", "O", "O", "O", "Zn", "Zn", "Zn", "Zn", "O", "O", "O", "O", "Zn", "Zn", "Zn", "Zn", "O", "O", "O", "O", "Zn", "Zn", "Zn", "Zn", "O", "O", "O", "O", "Zn", "Zn", "Zn", "Zn", "O", "O", "O", "O", "Zn", "Zn", "Zn", "Zn", "O", "O", "O", "O", "Zn", "Zn", "Zn", "Zn", "O", "O", "O", "O", "Zn", "Zn", "Zn", "Zn", "Zn", "Zn", "Zn", "O", "Zn", "O", "O", "O", "V", "O", "O", "O", "V", "V", "V", "Ge", "V", "V", "V", "Ge", "V", "V", "V", "Ge", "V", "V", "V", "Ge", "V", "V", "V", "Ge", "V", "V", "V", "Ge"], "cartesian_positions_angstrom": [[-0.911, 3.27, -15.759], [2.337, 0.479, -15.783], [3.146, 4.672, -15.781], [4.738, 0.917, -15.051], [0.644, 1.468, -14.428], [0.776, 4.158, -14.404], [3.063, 2.734, -14.343], [-1.71, 4.713, -13.831], [-1.272, 2.417, -12.821], [5.836, 0.006, -12.752], [3.397, 0.385, -12.744], [3.316, 2.266, -12.499], [1.308, 2.927, -12.309], [3.124, 5.514, -10.866], [3.189, 0.102, -10.809], [-1.419, 2.798, -10.796], [1.606, 2.811, -10.399], [-1.638, 4.668, -10.253], [3.354, 1.995, -10.12], [1.487, 4.718, -10.042], [0.029, 1.731, -10.041], [-1.628, 4.682, -8.242], [3.281, 1.886, -8.139], [1.591, 4.703, -8.095], [-0.002, 1.824, -8.088], [1.632, 2.8, -7.546], [3.196, 0.026, -7.507], [-1.591, 2.831, -7.507], [3.247, 5.567, -7.476], [-0.001, -0.01, -5.516], [4.864, 2.814, -5.537], [-0.014, 5.618, -5.537], [1.62, 2.806, -5.555], [1.604, 4.671, -4.907], [3.238, 1.882, -4.906], [-1.619, 4.675, -4.888], [0.006, 1.871, -4.908], [1.619, 4.675, -2.929], [3.239, 1.87, -2.929], [-1.619, 4.675, -2.929], [0.0, 1.87, -2.929], [0.0, 0.0, -2.296], [4.858, 2.805, -2.296], [0.0, 5.61, -2.296], [1.619, 2.805, -2.296], [0.0, 0.0, -0.316], [4.858, 2.805, -0.316], [0.0, 5.61, -0.316], [1.619, 2.805, -0.316], [1.619, 4.675, 0.316], [3.239, 1.87, 0.316], [-1.619, 4.675, 0.316], [0.0, 1.87, 0.316], [1.619, 4.675, 2.296], [3.239, 1.87, 2.296], [-1.619, 4.675, 2.296], [0.0, 1.87, 2.296], [0.0, 0.0, 2.929], [4.858, 2.805, 2.929], [0.0, 5.61, 2.929], [1.619, 2.805, 2.929], [0.031, -0.033, 4.908], [4.838, 2.817, 4.912], [0.068, 5.628, 4.882], [1.56, 2.825, 4.915], [1.651, 4.697, 5.709], [3.192, 1.887, 5.47], [-1.565, 4.695, 5.644], [-0.039, 1.825, 5.534], [-0.458, 5.529, 7.68], [1.431, 3.146, 7.723], [-1.748, 3.134, 7.722], [3.026, 1.974, 7.516], [2.527, 5.576, 8.065], [-0.185, 1.891, 7.581], [3.802, 4.349, 8.988], [3.981, 0.231, 9.263], [3.076, 1.864, 10.083], [1.614, 3.244, 10.078], [1.556, 0.721, 10.253], [4.922, 2.432, 10.271], [0.249, 2.108, 10.848], [0.702, 4.884, 10.85], [-1.904, 4.321, 10.662], [2.804, 5.618, 11.922], [2.075, 3.263, 12.151], [2.176, 0.53, 12.181], [4.444, 2.021, 12.193], [-0.34, 3.797, 12.974], [0.457, 1.48, 13.687], [3.726, 4.224, 13.705], [4.445, 0.059, 13.734], [2.874, 1.926, 14.356], [1.25, 3.774, 15.088], [-1.174, 2.398, 15.054], [-1.141, 5.189, 15.049], [6.133, 0.047, 15.757], [1.294, 1.906, 16.464], [3.668, 3.286, 16.486], [3.698, 0.538, 16.492], [-0.367, 3.78, 17.18], [1.25, 0.063, 17.911], [2.1, 4.264, 17.863], [5.325, 1.404, 17.886], [2.892, 1.916, 18.565]]}}], "notes_on_the_results": {"notes": ["in cell 1 one or more of the contact's atoms have at least four O neighbours, as in their oxide, which the mixed layer's thickness can miss; the barrier is that of this reacted interface", "in cell 1 the two interfaces together hold much more O than the semiconductor's formula gives, as the search could add and remove atoms; a real contact with less O to draw on could have another barrier", "at electron barriers under 0.37 eV the Fermi level is inside r²SCAN's own conduction band, whose electrons may hold the barrier up", "a negative interface energy may mean that the two crystals gain by reacting, or may come from where a free chemical potential was put in its range. The barrier is that of the arrangements found, and another search could give a different one", "the search could add or remove atoms at the chemical potentials given, as if from a reservoir, and the interface energy includes what that gained; had the two crystals been their only source, with pure elements left over, the same cells would give 0.94 J/m², or less if those elements reacted in turn"]}, "run_times": ["structure search with the learned potential PET-MAD (105 atoms): 461 s on 16 vCPUs (Intel Xeon).", "r²SCAN relaxation in our DFT code (105 atoms): 157 s on 16 vCPUs (AMD EPYC).", "r²SCAN single point in our DFT code (105 atoms): 448 s on 16 vCPUs (AMD EPYC)."]}